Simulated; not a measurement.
{"formula": "Ca7NbSi4O17F", "space_group": "Pc", "property": "orbital make-up of the electronic states", "method": {"name": "r²SCAN, with Löwdin's projections of the states", "program": "our DFT code", "known_error": "In our tests on 61 crystals, our DFT code and VASP agreed within 0.05 eV on a centre and 1 point on a share nine times in ten, but another choice of orbitals often changes a share by 10 to 60% of itself, and typically moves a centre by 0.1 eV, or by 0.3 for an early metal's d and 0.7 for a metal's p."}, "notes": ["Our DFT code projects the states on free atoms' orbitals, made orthogonal by Löwdin's method, and our own script averages over energy, so counts and shares are approximate.", "A shell's centre is the mean energy of the middle 80% of its filled states, over all its element's atoms, and its marks are the means around their 10% and 90% points. Its count includes its share of the bonds, so a formally empty shell has one too.", "What a shell has below the lowest energy that is counted, as in the 2s bands of N, O and F, is left out, so its count can be short.", "Energies are from the valence-band top, and states are counted down to −12 eV. A shell may have gaps between its marks, so its centre is a mean and needn't be a level. Weight in a distant band can pull a mark far out, and the centre too.", "The shares of the highest filled and the lowest empty state are means over any states that are degenerate with them. Those within 0.3 eV can differ, since a flatter band nearby can outweigh that state.", "The rest of the states lies in shells that aren't named, such as most elements' outer s, or in no orbital, as between the atoms. Most metals' empty p shells aren't projected on, so their neighbours' counts and shares take in part of that weight.", "The empty d shell of Ca is projected on for the shares, and not for the counts.", "The d shell of Ca is wide enough to take in part of the neighbours' states, so its weight in the filled states can be too high.", "The remaining notes are on the crystal's structure and ground state.", "In a wide-gap oxide of Ti, V, Nb, Ta, Mo or W, the gap in r²SCAN is typically 0 to 15% below the measured edge of absorption, by our tests."], "values": {"filled_shells": {"Nb 4d": {"electrons_per_atom": 2.5, "centre_eV": -3.33, "lower_mark_eV": -4.8, "upper_mark_eV": -2.1}, "Si 3p": {"electrons_per_atom": 0.9, "centre_eV": -3.64, "lower_mark_eV": -5.9, "upper_mark_eV": -1.8}, "O 2p": {"electrons_per_atom": 5.2, "centre_eV": -2.04, "lower_mark_eV": -4.6, "upper_mark_eV": -0.4}, "F 2p": {"electrons_per_atom": 5.8, "centre_eV": -3.64, "lower_mark_eV": -4.1, "upper_mark_eV": -2.9}}, "shares_within_0.3_eV_of_the_valence_band_top_percent": {"O 2p": 95, "Ca 3d": 3, "the rest": 2}, "shares_within_0.3_eV_of_the_conduction_band_bottom_percent": {"Nb 4d": 70, "O 2p": 20, "Ca 3d": 4, "the rest": 6}, "shares_of_the_highest_filled_state_percent": {"O 2p": 96, "Ca 3d": 2, "the rest": 1}, "shares_of_the_lowest_empty_state_percent": {"Nb 4d": 70, "O 2p": 19, "Ca 3d": 5, "the rest": 6}}, "structure": {"cell": {"a": 7.382, "b": 10.436, "c": 10.824, "beta": 109.7}, "sites": [["Ca", "2a", 0, 0.1197, 0], ["Ca", "2a", 0.1358, 0.3345, 0.7345], ["Ca", "2a", 0.2054, 0.1479, 0.3773], ["Ca", "2a", 0.3299, 0.3643, 0.152], ["Ca", "2a", 0.5132, 0.1294, 0.9783], ["Ca", "2a", 0.647, 0.3466, 0.7478], ["Ca", "2a", 0.7135, 0.1677, 0.3908], ["Nb", "2a", 0.8258, 0.3603, 0.1271], ["Si", "2a", 0.0321, 0.4321, 0.4495], ["Si", "2a", 0.3347, 0.0535, 0.6924], ["Si", "2a", 0.4492, 0.4458, 0.4323], ["Si", "2a", 0.8959, 0.0581, 0.7018], ["O", "2a", 0.0158, 0.2805, 0.4687], ["O", "2a", 0.0565, 0.2629, 0.1862], ["O", "2a", 0.1131, 0.0306, 0.6942], ["O", "2a", 0.2602, 0.4733, 0.4776], ["O", "2a", 0.3155, 0.002, 0.5481], ["O", "2a", 0.3912, 0.2021, 0.727], ["O", "2a", 0.4181, 0.4694, 0.8011], ["O", "2a", 0.4561, 0.0348, 0.3138], ["O", "2a", 0.4541, 0.2974, 0.3941], ["O", "2a", 0.6244, 0.4877, 0.5627], ["O", "2a", 0.6418, 0.271, 0.1788], ["O", "2a", 0.7518, 0.2797, 0.9635], ["O", "2a", 0.7622, 0.0058, 0.5608], ["O", "2a", 0.8745, 0.2091, 0.7253], ["O", "2a", 0.9067, 0.4871, 0.3052], ["O", "2a", 0.9031, 0.0236, 0.3302], ["O", "2a", 1.0053, 0.4953, 0.0756], ["F", "2a", 0.233, 0.2528, 0.9564]], "relaxed_in": "r²SCAN", "starting_structure": "a measured one from the Crystallography Open Database"}, "ground_state": {"method": "r²SCAN", "program": "our DFT code", "energy_above_hull_meV_per_atom": 0, "magnetic_order": "none"}, "run_times": {"this_property": ["Our DFT code, r²SCAN single point with density of states, 2 runs (60 atoms, 36 k-points, 288-point k-mesh for the density of states): 10 to 11 min each on 16 vCPUs (AMD EPYC).", "Of these, the runs added for the analysis of the shells (methods run: r²SCAN) used 3.1 vCPU-hours.", "Of these, the runs added for the analysis of the band edges (methods run: r²SCAN) used 2.8 vCPU-hours.", "A calculation may also rest on runs that weren't added for it."]}}